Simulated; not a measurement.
{"formula": "BaFeIrAs2", "space_group": "I-4m2", "property": "altermagnetism and spin splitting", "method": {"name": "r²SCAN", "program": "dft", "known_error": "Its classing of a given order agreed with a second analysis for all 137 antiferromagnets in our tests, so it is as sure as the calculated order and structure."}, "notes": ["In the calculated order, spins are opposed in all of the Fe–Fe pairs at 4.05 Å and in none at 5.72 Å. The real crystal's pattern can be another.", "The values leave out spin–orbit coupling.", "The remaining notes are on the crystal's structure and ground state.", "r²SCAN puts the magnetic metals Cr, Fe and Co too low in energy beside many of their compounds, so one that has been made can seem unstable, most of all where that element is among its competing phases.", "r²SCAN can give a metal moments that are too large, or that the real one lacks, and can choose the wrong order."], "values": {"is_altermagnet": false, "largest_spin_moment_within_a_sphere_μB": 2.87}, "structure": {"cell": {"a": 4.046, "c": 13.026}, "sites": [["Ba", "2a", 0, 0, 0], ["Fe", "2c", 0, 0.5, 0.25], ["Ir", "2d", 0, 0.5, 0.75], ["As", "4e", 0, 0, 0.3557]], "relaxed_in": "r²SCAN", "starting_structure": "a calculated one, made by putting other elements into a structure from the Materials Project or the Crystallography Open Database and relaxing it with the learned potential PET-OMat"}, "ground_state": {"method": "r²SCAN", "program": "dft", "energy_above_hull_meV_per_atom": 62, "magnetic_order": "antiferromagnetic"}, "notes_on_the_results": {"notes": ["It isn't an altermagnet, since a translation takes one spin's atoms to the other's, which makes the two spins' bands the same at every k-point. None of the orders that were searched is one."]}}